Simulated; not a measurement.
{"formula": "V2Sb(PO4)3", "space_group": "C2/c", "property": "relaxed structure and formation energy", "method": {"name": "r²SCAN+U (U = 1 eV on V)", "program": "dft", "known_error": "On oxides and halides with a U in our tests, it missed measured formation enthalpies by 0.03 eV per atom and volumes by 1% on average. Its competing phases and elements may have used any of our builds. Put on one zero, their energies agreed within 0.13 meV per atom in nine of ten, but about one magnetic run in fifty ended in another state."}, "notes": ["A learned potential took the relaxation's first steps, and DFT finished it. No distortion of lower symmetry was looked for, except any that an order of spins or orbitals brings, so the crystal may be unstable against one.", "The values with spin–orbit coupling rest on a further run, with no atom moved and the spins started along c. All the others leave it out.", "The hull is built from a list of measured and predicted phases of these elements, in the same method. Most of those were relaxed by a learned potential and then loosely by DFT, which in a few left the potential's cell as it was.", "The energies of the metals with a U, and of O₂, F₂ and Cl₂, each have a shift that is fitted to measured formation enthalpies.", "A label such as P1 counts that element's sites, in the structure's order.", "The formation energy is relative to V's fitted energy, rhombohedral Sb, black P (measured enthalpies usually start from red P or else from white P, which lies higher) and O₂'s fitted energy.", "In our tests on oxides, the gap in r²SCAN with a U missed measured ones by 0.5 eV on average, and was about as often too wide as too narrow.", "r²SCAN+U can choose the wrong magnetic order, or give one to a crystal that really has none.", "With a U, an order of the d orbitals can distort a crystal far more than it really does."], "caution": "Some of these results are doubtful; see the notes after them.", "values": {"formation_energy_eV_per_atom": -2.365, "energy_above_hull_meV_per_atom": 59, "band_gap_eV": 1.55, "gap_is_direct": false, "least_direct_gap_eV": 1.62, "density_g_per_cm3": 3.64, "volume_Å3_per_atom": 12.88, "magnetic_order": "antiferromagnetic", "kind_of_order_is_decided_in_this_method": true, "net_moment_μB_per_formula_unit": 0.0, "formation_energy_with_spin_orbit_eV_per_atom": -2.362, "band_gap_with_spin_orbit_eV": 1.54, "dimensions_of_bonding": 3, "is_polar": false, "nearest_neighbours_Å": {"P–O": 1.5, "V–O": 1.93, "Sb–O": 2.31}, "neighbours": {"V": "6 O at 1.93 to 2.09 Å [VO₆ octahedron, angles 79 to 97°]", "Sb": "6 O (2 at 2.31, 2 at 2.34 and 2 at 2.36 Å)", "P1 and P2": "4 O at 1.50 to 1.56 Å", "O1, O2 and O4": "1 P at 1.50 to 1.52 Å and 1 V at 1.93 to 1.98 Å (P–O–V 149 to 154°)", "O3, O5 and O6": "1 P at 1.56 Å, 1 V at 2.04 to 2.09 Å and 1 Sb at 2.31 to 2.36 Å"}, "shortest_distances_of_other_pairs_Å": {"V–Sb": 3.18}, "lowest_mixture_of_other_formulas": [{"formula": "VPO4", "space_group": "Cmcm", "share_of_atoms": 0.667, "formation_energy_eV_per_atom": -2.574, "structure_is_from": "the Materials Project"}, {"formula": "SbPO4", "space_group": "P2_1/m", "share_of_atoms": 0.333, "formation_energy_eV_per_atom": -2.124, "structure_is_from": "the Materials Project"}], "energy_above_that_mixture_meV_per_atom": 59}, "structure": {"cell": {"a": 14.891, "b": 8.585, "c": 8.84, "beta": 124.84}, "sites": [["V", "8f", 0.1029, 0.249, 0.5612], ["Sb", "4c", 0.25, 0.25, 0], ["P", "4e", 0, 0.9611, 0.25], ["P", "8f", 0.1445, 0.3948, 0.2492], ["O", "8f", 0.0413, 0.3418, 0.0692], ["O", "8f", 0.0603, 0.0551, 0.4266], ["O", "8f", 0.0871, 0.146, 0.7587], ["O", "8f", 0.152, 0.3542, 0.4215], ["O", "8f", 0.1584, 0.4246, 0.7521], ["O", "8f", 0.2405, 0.3224, 0.2481]], "relaxed_in": "r²SCAN+U (U = 1 eV on V)", "before_relaxation": {"source": "a calculated one from the Materials Project", "space_group": "R-3c", "cell": {"a": 8.713, "c": 21.934}, "sites": [["V", "12c", 0, 0, 0.1463], ["Sb", "6b", 0, 0, 0], ["P", "18e", 0.2888, 0, 0.25], ["O", "36f", 0.007, 0.1992, 0.1913], ["O", "36f", 0.0205, 0.1861, 0.9184]]}}, "notes_on_the_results": {"notes": ["The crystal's relaxation began in space group R-3c with 36 atoms in the primitive cell, and didn't keep that symmetry.", "Through its 6 O, V shares a face with 1 Sb, and corners with 6 P. Through its 6 O, Sb shares faces with 2 V, and corners with 6 P. Through its 4 O, each P shares corners with 4 V and 2 Sb.", "No other structure of this formula was found to lie lower.", "Occupations of the d shells' natural orbitals, out of 1 for each spin, with U = 1 eV on V: V, majority 0.99, 0.98, 0.23, 0.20, 0.14 and minority 0.20, 0.18, 0.10, 0.07, 0.06.", "The electrons with a U may settle in several states, and this is the lowest that a search found in this cell. The orbitals with a U have less symmetry than the starting structure, and the atoms were free to follow.", "The band gap is indirect, from the zone-boundary point k = (1, 0, 0) to Γ. The least direct gap lies at Γ. Here k is in the reciprocal axes of the conventional cell."]}, "run_times": {"relaxation_and_ground_state": ["The learned potential PET-OMat, first guess at the structure, which DFT may not use (36 atoms): 11 s on 4 vCPUs (AMD EPYC).", "r²SCAN+U single point (36 atoms, 3×3×3 k-mesh, spin-polarised): 56 s on 4 vCPUs (AMD EPYC).", "r²SCAN+U search for the lowest filling of the orbitals, 3 runs (36 atoms, spin-polarised, light settings): from 51 s to 11 min (both of those: 9 k-points) on 4 vCPUs (AMD EPYC), summing to 21 min.", "r²SCAN+U single point, 4 runs (36 atoms, 3×3×3 k-mesh): from 16 s (light settings) to 1.7 min (spin-polarised) on 4 vCPUs (AMD EPYC), summing to 4.3 min.", "r²SCAN+U single point, 16 runs (spin-polarised): from 12 s (36 atoms, 3×3×3 k-mesh, light settings) to 44 s (72 atoms, 18 k-points, light settings) on 16 vCPUs (AMD EPYC), summing to 6.2 min.", "r²SCAN+U relaxation, 6 runs (36 atoms, spin-polarised): from 47 s (3×3×3 k-mesh, 7 steps) to 3.5 min (100 k-points, 5 steps) on 16 vCPUs (AMD EPYC), summing to 10 min.", "r²SCAN+U single point with band energies, 4 runs (36 atoms, spin-polarised): from 22 s (16 k-points, bands at 12 k-points) to 1.9 min (100 k-points, bands at 74 k-points) on 16 vCPUs (AMD EPYC), summing to 4.7 min.", "r²SCAN+U+SOC single point with band energies (36 atoms, 16 k-points, bands at 12 k-points): 52 s on 16 vCPUs (AMD EPYC).", "Together these used 7.6 vCPU-hours."]}}